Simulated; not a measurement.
{"formula": "Na2Ga2Te3Se", "space_group": "C2", "property": "refractive index and optical absorption", "method": {"name": "r²SCAN+rVV10 by independent particles, moved to HSE06's gap, without excitons, local fields, phonons or spin–orbit coupling", "program": "dft", "known_error": "In our tests on 54 crystals with direct gaps over 1.2 eV, it missed the refractive index measured below the gap by 3% on average, while Abbe numbers were about a quarter too high, and absorption near the edge was often only half the measured."}, "notes": ["If p, d or f levels of Te form a band edge, spin–orbit coupling mixes them, which can shrink the spread between polarisations.", "The onsets share the error of HSE06's gap. In our tests on 150 semiconductors to which it gave 1 to 4 eV, HSE06 missed the measured gap by 0.3 eV on average, and was up to about 1 eV too narrow in ionic ones.", "The remaining notes are on the crystal's structure and ground state.", "The gap in r²SCAN+rVV10 is typically 20 to 30% too narrow, by our tests.", "With spin–orbit coupling a gap in r²SCAN+rVV10 is usually too narrow, so it needn't be nearer the real one than the gap without."], "caution": "Some of these results are doubtful; see the notes after them.", "structure": {"cell": {"a": 11.927, "b": 7.109, "c": 6.978, "beta": 123.35}, "sites": [["Na", "4c", 0.1032, 0, 0.8426], ["Ga", "4c", 0.1216, 0.4724, 0.3802], ["Te", "2a", 0, 0.6686, 0], ["Te", "4c", 0.2488, 0.7243, 0.7019], ["Se", "2b", 0, 0.2904, 0.5]], "relaxed_in": "r²SCAN+rVV10", "starting_structure": "a calculated one from the Open Quantum Materials Database"}, "values": {"refractive_index_at_long_wavelengths": 2.49, "electronic_permittivity": 6.2, "refractive_index_at_589_nm": 2.74, "refractive_index_at_589_nm_by_polarisation": {"at 11° from a": 2.68, "along b": 2.75, "at 23° from c": 2.79}, "birefringence_at_long_wavelengths": 0.119, "birefringence_at_589_nm": 0.113, "abbe_number": null, "onset_of_direct_absorption_at_1_per_μm_eV": 2.59, "onset_above_band_gap_eV": 0.17, "onset_of_direct_absorption_at_10_per_μm_eV": 3.13, "direct_absorption_at_589_nm_per_μm": 0, "efficiency_of_an_ideal_solar_cell_0.5_μm_thick_by_direct_absorption_percent": 10.4}, "ground_state": {"method": "r²SCAN+rVV10", "program": "dft", "energy_above_hull_meV_per_atom": 20, "magnetic_order": "none"}, "notes_on_the_results": {"notes": ["Every transition is moved up by 0.36 eV, which makes the least direct gap 2.42 eV, as in HSE06. That is also its band gap.", "The transition across r²SCAN+rVV10's least direct gap, at Γ, is allowed: its Kane energy 2|p|²/m is 2.83 eV, as a mean over polarisations.", "Some polarisation reaches 1 per μm at 2.45 eV, and at 3.02 eV all of them do, a spread of 0.57 eV. The first polarisation lies perpendicular to the bc plane and the last along b, 90° apart.", "Up to 9 eV, the mean ε₂, smoothed by 0.1 eV, has peaks of 8.6 at 3.6 eV, 9.7 at 4.8 eV and 9.8 at 5.9 eV.", "The mean index rises by 0.2674 from 656 to 486 nm, for an Abbe number of 6.5, which doesn't count, since the crystal absorbs at or near those wavelengths.", "Sunlight (AM1.5G) offers 7.2 mA/cm² above the band gap of 2.42 eV, of which a film 500 nm thick on a mirror, with no reflection at its front, absorbs 5.3. With only the radiative loss of a perfect absorber with that gap, a film's efficiency would be 10.4%.", "Spin–orbit coupling, which is left out, narrows the least direct gap by 0.15 eV, and may move the onsets by as much."]}, "run_times": {"this_property": ["HSE06 single point with band energies (8 atoms, 48 k-points, bands at 2 k-points): 16 s on 16 vCPUs (AMD EPYC).", "r²SCAN+rVV10 single point with independent-particle optics (8 atoms, 4×4×4 k-mesh, 98 bands, k·p interpolation between the k-points): 1.7 min on 4 vCPUs (Intel Xeon).", "r²SCAN+rVV10 single point with independent-particle optics (8 atoms, 4×4×4 k-mesh, 1 k-point for the optics, 16 empty bands): 73 s on 4 vCPUs (Intel Xeon).", "Together these used 16 vCPU-minutes."]}}